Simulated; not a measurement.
{"formula": "BiScO3", "space_group": "R-3", "property": "electric field gradients and quadrupole couplings", "method": {"name": "r²SCAN", "program": "dft", "known_error": "In our tests on 74 crystals, 83 quadrupole couplings of various elements lay typically 10% from the measured ones, and within 25% four times in five, though small ones can be far off."}, "notes": ["The gradients are for atoms at rest. Vzz is the tensor's principal value of largest size. A coupling is the size of eQVzz/h, for the isotope's tabulated quadrupole moment Q (Stone, IAEA, INDC(NDS)-0833, 2021, and for Bi arXiv:2503.19488). The gradients are calculated with harder PAW data than usual, which can change the gradients at elements other than Bi by about a tenth.", "Spin–orbit coupling is left out, which can move the gradients at and beside Bi. In our tests it moved some heavy elements' by next to nothing, and Bi's in Bi₂Se₃ by over half.", "The remaining notes are on the crystal's structure and ground state.", "With spin–orbit coupling a gap in r²SCAN is usually too narrow, so it needn't be nearer the real one than the gap without."], "caution": "Some of these results are doubtful; see the notes after them.", "structure": {"cell": {"a": 5.714, "c": 14.603}, "sites": [["Bi", "6c", 0, 0, 0.1378], ["Sc", "6c", 0, 0, 0.3538], ["O", "18f", 0.0296, 0.4152, 0.9178]], "relaxed_in": "r²SCAN", "starting_structure": "a calculated one from the Alexandria database"}, "values": {"sites": {"Bi": {"Vzz_1e21_V_per_m2": -16.2, "asymmetry": 0.0, "Vzz_axis": "along c", "isotope": "209Bi", "quadrupole_coupling_size_MHz": 165, "highest_NQR_line_MHz": 27.6}, "Sc": {"Vzz_1e21_V_per_m2": 0.93, "asymmetry": 0.0, "isotope": "45Sc", "quadrupole_coupling_size_MHz": 4.93, "highest_NQR_line_MHz": 1.06}, "O": {"Vzz_1e21_V_per_m2": -3.31, "asymmetry": 0.94, "isotope": "17O", "quadrupole_coupling_size_MHz": 2.05, "highest_NQR_line_MHz": 0.548}}}, "ground_state": {"method": "r²SCAN", "program": "dft", "energy_above_hull_meV_per_atom": 93, "magnetic_order": "none"}, "notes_on_the_results": {"notes": ["By Löwdin's projections, Bi's p orbital along the axis of Vzz holds 0.59 electrons, and the two across it 0.54 each on average. These counts move charge from anions to cations, so they compare only between sites with like neighbours, and to about 0.03 electron. In our tests an imbalance of under 0.2 electron followed the gradient poorly.", "Where the asymmetry is near 1, Vzz's sign and axis say little.", "The remaining notes are on the crystal's structure and ground state.", "Another structure of this formula, one from the Materials Project in space group C2/c, lies 68 meV per atom below the crystal.", "Without spin–orbit coupling, a wide gap in r²SCAN of an oxide of Bi is typically within about 10% of the measured edge of absorption."]}, "run_times": {"this_property": ["r²SCAN single point with electric field gradients (10 atoms, 7×7×7 k-mesh, 800 eV cutoff): 28 s on 4 vCPUs (Intel Xeon).", "r²SCAN single point (10 atoms, 7×7×7 k-mesh): 14 s on 4 vCPUs (Intel Xeon).", "Together these used 2.8 vCPU-minutes."]}}